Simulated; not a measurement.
{"formula": "K3TlPu2Se6", "space_group": "C2/m", "property": "magnetic ground state among collinear orders", "method": {"name": "r²SCAN+rVV10", "program": "dft", "known_error": "On compounds of Ce, Yb and the actinides in our tests, it told rightly whether a magnet has a net moment or is an antiferromagnet in 29 of 41, and gave moments to 30 of 43 that have no magnetic order."}, "notes": ["The moments are spins alone, and a site's is that within a sphere whose radius is about 0.4 of its atom's shortest bond.", "A label such as Se1 counts that element's sites, in the structure's order.", "The values with spin–orbit coupling rest on a further run, with no atom moved and the spins started along c. All the others leave it out. A small change in an actinide's spin doesn't show that the coupling matters little.", "A partly filled 5f shell has several states in r²SCAN, and a calculation can end in one that is up to 0.1 eV per atom above the lowest, with another gap and another ranking of the magnetic orders.", "The moments on plutonium are the spins alone, without the orbital moment, which opposes the spin and is usually as large or larger. The real moments on plutonium, and their order, may be quite different, or they may vanish. With five 5f electrons plutonium's real moment is about 1 μB at most, and with six it is zero, so a larger spin here doesn't mean a larger real moment.", "r²SCAN puts the filled 5f levels of plutonium too high and the empty ones too low, so the real gap may be much wider than r²SCAN's."], "caution": "Some of these results are doubtful; see the notes after them.", "values": {"magnetic_order": "ferromagnetic", "kind_of_order_is_decided_in_this_method": false, "net_moment_μB_per_formula_unit": 8.0, "magnetisation_T": 0.26, "site_moments_μB": {"Pu": 4.26, "Se1": -0.11, "Se2": -0.14}, "with_spin_orbit": {"sizes_of_spin_moments_μB": {"Pu": 4.04}, "net_spin_moment_μB_per_formula_unit": 7.77}, "without_it_on_the_same_k_points": {"sizes_of_spin_moments_μB": {"Pu": 4.26}, "net_spin_moment_μB_per_formula_unit": 8.0}, "list_of_orders": null}, "structure": {"cell": {"a": 7.517, "b": 13.072, "c": 7.836, "beta": 108.92}, "sites": [["K", "2a", 0, 0, 0], ["K", "4g", 0, 0.348, 0], ["Tl", "2d", 0, 0.5, 0.5], ["Pu", "4h", 0, 0.1687, 0.5], ["Se", "4i", 0.2007, 0, 0.7051], ["Se", "8j", 0.243, 0.1848, 0.2874]], "relaxed_in": "r²SCAN+rVV10", "starting_structure": "a calculated one from the Alexandria database"}, "ground_state": {"method": "r²SCAN+rVV10", "program": "dft", "energy_above_hull_meV_per_atom": 28}, "notes_on_the_results": {"notes": ["A run with spin–orbit coupling can settle in several states, so it was started both afresh and from the saved density of a run without the coupling. The start from the density gives the values with the coupling, since it ended 8 meV per Pu atom below the fresh start, which had a gap of 0.13 eV. These starts can't rule out a still lower state. Each run that read the density was on the DFT code, and its time includes a repeat of the run that saved it.", "The magnetic order is undecided, since the lowest states are too close to rank with confidence. One of them has opposed spins and no net moment, and the values are for another.", "No state is clearly lower than this one, of those found from 11 collinear starts. With the full k-points, and relaxed only where that promised a gain, the best other state lies 0.2 meV per Pu lower. That is so slight that parallel spins are shown by convention.", "The runs that ranked the magnetic orders may have filled the f orbitals differently, so the energies of the first, rougher runs aren't listed."]}}